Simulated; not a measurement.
{"formula": "La4CO2S", "space_group": "P2/m", "property": "plasma frequency and Fermi velocity", "method": {"name": "r²SCAN", "program": "The DFT code and BoltzTraP2 26.3.1", "known_error": "In our tests on 28 metals, its plasma frequencies missed the measured ones by 13% in the median and were mostly too high, most of all in the magnets Fe and FeSn, at 1.7 and 2.6 times the measured."}, "notes": ["BoltzTraP2 interpolated the bands from 7514 irreducible k-points. The sums over the Fermi surface are at 300 K, without spin–orbit coupling. The plasma frequency is Drude's, unscreened. All electrons are taken to have one mean free path λ, which isn't calculated. Correlations that make electrons heavier are left out."], "values": {"plasma_frequency_eV": 4.08, "rms_fermi_velocity_1e5_m_per_s": 6.12, "resistivity_times_mean_free_path_1e-16_ohm_m2": 19.1, "lowest_plasma_frequency_eV": 3.75, "highest_plasma_frequency_eV": 4.43, "resistivity_times_mean_free_path_along_best_axis_1e-16_ohm_m2": 16.5, "resistivity_times_mean_free_path_along_worst_axis_1e-16_ohm_m2": 22.1}, "structure": {"cell": {"a": 6.55, "b": 3.85, "c": 6.775, "beta": 109.66}, "sites": [["La", "2m", 0.2666, 0, 0.7747], ["La", "2n", 0.2591, 0.5, 0.238], ["C", "1a", 0, 0, 0], ["O", "1e", 0.5, 0.5, 0], ["O", "1g", 0.5, 0, 0.5], ["S", "1f", 0, 0.5, 0.5]], "relaxed_in": "r²SCAN", "starting_structure": "a calculated one from the Alexandria database"}, "ground_state": {"method": "r²SCAN", "program": "dft", "energy_above_hull_meV_per_atom": 91, "magnetic_order": "none"}, "notes_on_the_results": {"notes": ["The plasma frequency is 4.43 eV at 6° from the normal to the bc plane, 4.03 along b and 3.75 at 6° from c, with a root mean square of 4.08. On their own k-mesh, these sums have 0.34 states per eV and atom at the Fermi level.", "The resistivity times λ is 16.5 × 10⁻¹⁶ Ω m² at 5° from the normal to the bc plane, 19.4 along b and 22.1 at 5° from c, with a harmonic mean of 19.1."]}, "run_times": {"this_property": ["r²SCAN single point with band energies, 11 runs (8 atoms, 280 k-points): from 9 s (bands at 320 k-points) to 44 s (bands at 2,505 k-points) on 16 vCPUs (AMD EPYC), summing to 4.0 min.", "BoltzTraP2, band interpolation and Boltzmann transport, 4 runs (8 atoms, 3 bands): from 4 s (134 irreducible k-points) to 37 s (2,610 irreducible k-points) on 4 vCPUs (AMD EPYC), summing to 52 s.", "BoltzTraP2, band interpolation and Boltzmann transport (8 atoms, 3 bands, 7,514 irreducible k-points): 2.2 min on 32 vCPUs (AMD EPYC).", "Together these used 2.3 vCPU-hours."]}}